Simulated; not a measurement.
{"material": "amorphous Hf₈₆Zr₁₄ oxynitride with 20% N", "family": "amorphous high-κ oxides", "design": {"base": "Hf", "second": "Zr", "second_percent": 14, "third": null, "third_percent": 0, "fourth": null, "fourth_percent": 0, "nitrogen": 20}, "nominal_atomic_percent": {"Hf": 30.52, "N": 12.9, "O": 51.61, "Zr": 4.97}, "method": "One cell of this glass, which learned potentials quenched from the melt and DFT then relaxed. One cell's values scatter about the glass's. Springs kept the hot anions from pairing. So fast a quench leaves more disorder than a real glass has, and the composition may really crystallise or unmix. VASP then calculated the cells in r²SCAN+rVV10 at one k-point, without spin. A cell counts as relaxed if no force is over 0.15 eV/Å. A learned potential proposes how the ions follow a strain or a field, and directions in which it slides are pinned. That can leave one cell's modulus a fifth too high. The moduli are Voigt's averages, an upper bound. Neighbours are counted within 1.32 times the cation's usual distance to its three nearest anions, and their means are over the cations. The mean bond length averages each kind of bond's median. The formation energy is from the elements' crystals and molecules, whose runs had their own cutoff and k-meshes, with no correction. The electrons' responses are plain r²SCAN's. The spectrum is of independent electrons on a finer mesh, with the empty bands raised by HSE06's shift. Tauc's line is fitted where α is 30,000 to 200,000 per cm, and no gap is given where it ends well below the cells' lowest transitions. The index is at 633 nm, from ε∞ in a finite field, with that spectrum's dispersion.", "check_against_measurements": {"summary": "Against measurements on dense films and bulk glasses of oxides and oxynitrides, this method's mean error, and its root-mean-square error in a change, were: density 1% low and 5% (45 cases); Young's modulus 18% low and 21% (29 cases); index 1% high and 3% (34 cases); dielectric constant κ 3% low and 37% (76 cases); Tauc gap 13% low and 23% (31 cases, and 1 with no value). Over amorphous materials of all sorts, they were 1% high and 2% for 50 bond lengths, and 1% high and 13% for 53 coordination numbers. No formation energy or thermal conductivity was compared.", "properties": {"density": {"bar": "met", "least_change_taken_as_resolved": "12%"}, "Young's modulus": {"bar": "missed, with an error in a change of 21% (23% among films), against a bar of 11% and 64% for predicting no change", "least_change_taken_as_resolved": "26%"}, "refractive index": {"bar": "missed, with an error in a change of 4.1% among films, against a bar of 3.5% and 19% for predicting no change", "least_change_taken_as_resolved": "7%"}, "dielectric constant κ": {"bar": "missed, with an error in a change of 37% (45% among films), against a bar of 15% and 90% for predicting no change", "least_change_taken_as_resolved": "57%"}, "Tauc gap": {"bar": "missed, with an error in a change of 23%, against a bar of 9% and 39% for predicting no change", "least_change_taken_as_resolved": "26%"}, "mean bond length": {"bar": "missed, with an error in a change of 2.7% among films, against a bar of 2% and 22% for predicting no change", "least_change_taken_as_resolved": "4%"}, "mean coordination number": {"bar": "missed, with an error in a change of 13% (15% among films), against a bar of 10% and 69% for predicting no change", "least_change_taken_as_resolved": "17%"}}}, "atoms_in_the_cell": {"Hf": 30, "N": 12, "O": 52, "Zr": 5}, "density_g_per_cm3": 8.865, "youngs_modulus_gpa": 139.893, "mean_coordination": 6.029, "mean_bond_length_angstrom": 2.118, "formation_energy_ev_per_atom": -3.284, "bulk_modulus_gpa": 117.438, "shear_modulus_gpa": 53.745, "failures": [], "structure_from_the_learned_potential": {"cubic_cell_side_angstrom": 10.911, "positions_angstrom": {"Hf": [[9.293, 3.652, 6.357], [1.275, 4.856, 6.577], [8.608, 3.579, 9.854], [3.951, 1.771, 3.617], [7.286, 1.034, 6.896], [2.888, 4.64, 3.203], [4.092, 2.9, 8.0], [1.302, 10.703, 3.073], [0.692, 2.452, 9.337], [0.845, 4.844, 0.445], [4.348, 5.976, 0.478], [7.483, 6.418, 10.783], [1.218, 8.569, 5.433], [3.053, 1.468, 0.519], [3.702, 8.292, 3.045], [2.417, 7.559, 8.141], [8.675, 6.709, 5.793], [9.161, 4.293, 2.71], [5.524, 6.517, 8.244], [7.666, 8.835, 8.779], [4.387, 9.052, 10.207], [7.764, 1.682, 3.815], [6.537, 3.384, 1.445], [9.289, 9.741, 4.299], [1.289, 1.021, 6.265], [9.372, 0.804, 1.033], [5.908, 8.436, 5.633], [10.043, 8.315, 0.822], [6.02, 0.853, 9.819], [3.971, 10.206, 6.895]], "N": [[6.207, 8.048, 9.823], [4.823, 10.807, 0.334], [5.877, 1.503, 2.744], [7.3, 7.642, 7.191], [8.195, 4.685, 0.807], [1.931, 9.829, 6.962], [1.803, 8.741, 3.518], [10.22, 5.521, 6.77], [8.51, 2.374, 2.048], [10.599, 4.263, 9.648], [4.168, 3.573, 4.49], [4.466, 8.047, 7.316]], "O": [[3.78, 6.726, 9.489], [1.724, 0.692, 10.166], [4.755, 4.173, 1.321], [1.593, 4.789, 4.629], [6.054, 6.511, 4.873], [7.731, 4.926, 6.137], [3.868, 6.385, 3.317], [0.193, 10.631, 4.925], [0.246, 0.83, 8.034], [5.816, 8.791, 2.994], [0.136, 6.75, 0.109], [2.447, 9.032, 9.618], [3.111, 0.114, 2.208], [8.521, 2.588, 7.85], [4.943, 4.675, 7.252], [6.062, 6.497, 1.401], [8.959, 7.758, 9.885], [1.82, 3.106, 10.852], [1.461, 5.836, 8.498], [4.759, 10.454, 8.704], [8.559, 0.452, 5.374], [7.558, 10.837, 8.586], [8.298, 7.652, 1.489], [7.491, 10.877, 0.346], [6.901, 2.561, 10.509], [10.294, 9.383, 2.542], [9.175, 3.145, 4.43], [0.251, 0.931, 1.865], [1.941, 6.894, 6.227], [2.115, 3.369, 7.999], [0.121, 4.411, 2.167], [3.325, 1.316, 6.881], [5.839, 5.396, 9.988], [8.835, 6.093, 3.798], [0.321, 2.884, 6.284], [6.875, 4.445, 3.277], [5.827, 1.877, 7.951], [0.287, 8.157, 8.388], [2.52, 5.509, 1.227], [2.88, 2.688, 2.267], [2.307, 0.962, 4.5], [4.224, 2.204, 9.895], [9.802, 1.886, 10.326], [6.037, 10.437, 6.194], [8.122, 10.755, 2.903], [7.788, 8.382, 4.585], [8.318, 5.444, 9.058], [3.893, 8.028, 1.008], [6.748, 2.468, 5.469], [10.155, 8.198, 5.466], [4.102, 9.195, 4.969], [10.314, 9.966, 10.649]], "Zr": [[5.889, 4.391, 5.18], [0.781, 10.06, 9.077], [6.204, 10.53, 1.883], [10.323, 6.258, 8.865], [7.046, 6.896, 3.055]]}}, "structure_relaxed_by_dft": {"cubic_cell_side_angstrom": 10.846, "positions_angstrom": {"Hf": [[9.169, 3.674, 6.382], [1.304, 4.847, 6.546], [8.506, 3.545, 9.836], [3.932, 1.743, 3.762], [7.27, 1.006, 6.902], [2.785, 4.507, 3.055], [4.082, 2.902, 7.85], [1.442, 10.605, 2.952], [0.546, 2.421, 8.946], [0.782, 4.718, 0.351], [4.328, 6.026, 0.63], [7.487, 6.391, 10.828], [1.293, 8.507, 5.355], [2.858, 1.45, 0.316], [3.648, 8.257, 3.089], [2.403, 7.485, 8.171], [8.704, 6.729, 5.806], [9.236, 4.216, 2.755], [5.59, 6.512, 8.297], [7.741, 8.828, 8.809], [4.33, 8.99, 10.098], [7.733, 1.634, 3.824], [6.464, 3.378, 1.553], [9.235, 9.715, 4.217], [1.212, 0.957, 6.116], [9.115, 0.618, 0.935], [5.842, 8.385, 5.6], [10.097, 8.299, 0.796], [5.868, 0.925, 9.806], [3.929, 10.175, 6.866]], "N": [[6.259, 8.058, 9.826], [4.589, 10.842, 0.344], [5.859, 1.617, 2.779], [7.296, 7.676, 7.19], [8.243, 4.64, 0.888], [1.858, 9.867, 6.87], [1.64, 8.61, 3.333], [10.178, 5.527, 6.748], [8.643, 2.244, 2.102], [10.45, 4.229, 9.479], [4.128, 3.622, 4.446], [4.468, 8.033, 7.42]], "O": [[3.807, 6.784, 9.558], [1.855, 0.841, 9.4], [4.743, 4.227, 1.503], [1.581, 4.691, 4.613], [5.925, 6.469, 4.839], [7.672, 4.991, 6.155], [3.732, 6.281, 3.043], [0.219, 10.533, 4.771], [10.76, 0.703, 7.774], [5.744, 8.693, 3.259], [0.196, 6.695, 0.132], [2.364, 8.998, 9.574], [3.686, 10.551, 2.911], [8.417, 2.568, 7.863], [4.967, 4.676, 7.252], [6.106, 6.558, 1.489], [8.971, 7.656, 9.929], [1.608, 2.979, 10.635], [1.464, 5.781, 8.541], [4.665, 10.452, 8.672], [8.553, 0.389, 5.383], [7.45, 10.79, 8.608], [8.436, 7.644, 1.615], [7.264, 0.011, 0.446], [6.822, 2.573, 10.545], [10.162, 9.916, 2.278], [9.203, 3.096, 4.487], [1.369, 0.34, 1.104], [1.972, 6.844, 6.229], [2.169, 3.419, 7.896], [0.286, 4.277, 2.196], [3.353, 1.337, 6.504], [5.798, 5.407, 10.086], [8.888, 6.018, 3.846], [0.256, 2.876, 6.561], [6.944, 4.403, 3.327], [5.776, 1.833, 7.878], [0.268, 8.094, 8.268], [2.501, 5.311, 1.031], [2.989, 2.477, 2.177], [1.97, 1.277, 4.257], [4.191, 2.324, 9.762], [9.715, 1.824, 10.278], [5.908, 10.411, 6.066], [7.81, 10.598, 2.997], [7.787, 8.311, 4.618], [8.164, 5.428, 9.041], [3.975, 8.116, 1.065], [6.777, 2.481, 5.497], [10.164, 8.176, 5.357], [3.832, 8.879, 5.109], [10.067, 9.905, 10.417]], "Zr": [[5.85, 4.392, 5.184], [0.703, 10.051, 8.89], [5.811, 10.502, 2.056], [10.234, 6.223, 8.805], [7.094, 6.85, 3.135]]}}, "run_times": ["melt and quench on the learned potential PET-MAD-S 1.6 (with VASP's single points, to correct its pressure), 6 runs (96 to 104 atoms): 6,349 to 11,023 s each on 4 vCPUs (AMD EPYC).", "r²SCAN+rVV10 relaxation in VASP, 6 runs (96 to 104 atoms): 340 to 1,655 s each on 16 vCPUs (AMD EPYC, Intel Xeon).", "r²SCAN response to a field in VASP, 4 runs (96 to 104 atoms): 1,738 to 2,357 s each on 16 vCPUs (AMD EPYC).", "r²SCAN+rVV10 force constants in VASP, 4 runs (96 to 104 atoms): 607 to 837 s each on 16 vCPUs (AMD EPYC).", "r²SCAN+rVV10 elastic constants in VASP, 6 runs (96 to 104 atoms): 783 to 1,286 s each on 16 vCPUs (AMD EPYC, Intel Xeon).", "HSE06 levels in VASP, 4 runs (96 to 104 atoms): 157 to 359 s each on 16 vCPUs (AMD EPYC, Intel Xeon).", "r²SCAN optical spectrum in VASP, 4 runs (96 to 104 atoms): 561 to 1,000 s each on 16 vCPUs (AMD EPYC, Intel Xeon)."]}